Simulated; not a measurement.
{"formula": "AgNb3O8", "space_group": "Ibam", "property": "point defect", "of": {"defect": "Yb on Ag's site"}, "method": {"name": "r²SCAN supercell at one k-point, searched from several starting structures in PBEsol, corrected for its size, and set against HSE06's band edges", "program": "VASP 6.6.1, with our DFT code for the band edges and the permittivity, and pydefect 0.10.1 for the correction", "known_error": "Levels of a 4f shell weren't checked against measurement, but in r²SCAN Eu's lay 1.1 and 2.9 eV nearer the valence band, in two crystals, than an empirical model of spectra puts them; formation energies were 0.5 eV off for Schottky and Frenkel pairs, nearly all in halides, and a like calculation of neutral oxygen vacancies was 0.8 eV off."}, "notes": ["Charges from +1 to −1 were calculated, in a supercell of 96 atoms whose images lie 10.2 Å apart. There, at one k-point, VASP relaxed eight defect structures with PBEsol, and then, with r²SCAN, the best at each charge that the defect held. A relaxation stops, often at its first step in the second functional, once it is predicted to gain under 4 meV more in the first or 8 meV in the second, and that gain is counted. One that runs out of steps may have up to 50 meV left. The size correction (after Kumagai and Oba) uses a static permittivity of 24 to 75 by axis.", "Where Yb has a partly filled d or f shell, its levels are less sure, since r²SCAN misplaces such a shell.", "No charge more positive than +1 was calculated, though it may reach one, so a level may be missing, and the formation energy too high. Only the nearest neighbours are listed, so longer bonds may be left out. In such a compound of Nb, HSE06's gap may be too wide as well as too narrow, and the levels' depths err with it. The edges' error also passes into the formation energies of charged states, and of those with a shallow or localised carrier.", "The remaining notes are on the crystal's structure and ground state.", "The measured crystal that matches it was made under high pressure, and may be only metastable at normal pressure.", "A real form can lie above another if it is made at high pressure or temperature. DFT can also misrank two forms, as r²SCAN puts rutile above anatase, and hcp Co above bcc.", "r²SCAN puts Cu's and Ag's filled d levels too high, so such a compound's gap is typically 0.8 to 1.5 eV too narrow, and can close."], "caution": "Some of these results are doubtful; see the notes after them.", "values": {"host_band_gap_eV": 3.04, "stable_charges": [1, 0], "further_charges_may_be_stable": true, "transition_levels": [{"charges": "+1/0", "above_valence_band_eV": null, "below_conduction_band_eV": null}], "formation_energy_with_fermi_level_at_valence_band_top_eV": {"+1": -0.37, "0": null}, "formation_energy_with_fermi_level_in_mid_gap_eV": null, "growth_for_these_energies": {"chemical_potentials_from_elements_at_0_K_eV": {"Yb": -8.39, "Ag": 0.0}, "in_equilibrium_with": ["the phases into which the crystal would decompose, in its place", "elemental Ag", "solid Nb₂O₅ from the Materials Project", "solid YbNbO₄ from the Materials Project"]}}, "structure": {"cell": {"a": 7.399, "b": 10.355, "c": 7.049}, "sites": [["Ag", "4a", 0, 0, 0.25], ["Nb", "4b", 0.5, 0, 0.25], ["Nb", "8j", 0.245, 0.2338, 0], ["O", "8j", 0.0125, 0.1682, 0], ["O", "8j", 0.1094, 0.5746, 0], ["O", "16k", 0.1925, 0.3581, 0.1994]], "relaxed_in": "r²SCAN", "starting_structure": "a measured one from the Crystallography Open Database"}, "ground_state": {"method": "r²SCAN", "program": "our DFT code", "energy_above_hull_meV_per_atom": 9, "magnetic_order": "none"}, "notes_on_the_results": {"notes": ["Aligned by the mean electrostatic potential, HSE06's valence-band top lies 0.84 eV below r²SCAN's, and its conduction-band bottom 0.37 eV above r²SCAN's, whose gap is 1.83 eV with the supercell's settings. Unless it is said below, a deep level stays put while those edges move, so its depth changes by that edge's shift.", "The level (+1/0) isn't settled: at a charge of 0, not every starting structure settled in the search for a distortion that traps its electron. It isn't known whether the defect can turn negative.", "At a charge of +1, it has 8 O at 2.39 to 2.54 Å, where Ag had 8 O at 2.48 to 2.73 Å.", "By these energies the crystal can't form from O₂ at 1000 K and 1 bar (−1.10 eV for O), so, of the growths that its competing phases allow, the one that needs the least of that gas is taken, whether or not it is the best. These energies put the crystal 8 meV per atom above its competing phases, which is within the functional's error, so the chemical potentials are those at which those phases coexist.", "These further numbers aren't settled. With a calculated band mass of 1.5 free-electron masses, a hydrogen-like model would bind the electron at a charge of 0 by under 0.01 eV.", "These numbers aren't settled, and are only for information. With the Fermi level at the valence-band top, the formation energy came out at 2.66 eV or less at a charge of 0. A bound isn't a run's energy, but that of the next charge with a weakly bound carrier added. In mid-gap the formation energy came out at 1.15 eV.", "With the Fermi level at the valence-band top, the formation energy is 5.87 eV at a charge of −1. By these runs that charge is never stable, and in a larger cell the defect may not keep it.", "With the Fermi level less than 0.37 eV above the valence-band top its energy is below zero, so it would form until it had pushed the Fermi level back.", "The remaining notes are on the crystal's structure and ground state.", "The crystal lies 9 meV per atom above another structure of this formula, one built by analogy with a form of AgTa₃O₈, in space group P2_1/c."]}, "run_times": {"this_property": ["Our DFT code, r²SCAN single point (24 atoms, 45 k-points): 9 s on 4 vCPUs (Intel Xeon).", "Our DFT code, HSE06 single point with band energies (24 atoms, 45 k-points, bands at 2 k-points): 2.2 min on 16 vCPUs (Intel Xeon).", "Our DFT code, r²SCAN single point with band energies (24 atoms, 4×4×4 k-mesh, bands at 4 k-points): 19 s on 4 vCPUs (Intel Xeon).", "Our DFT code, r²SCAN DFPT Γ-point phonons, permittivity and Born charges with their ground state (24 atoms, 72 k-points, 192-point k-mesh for the field's response in a reduced basis): 39 min on 16 vCPUs (Intel Xeon).", "pydefect, finite-size charge corrections, 8 runs: 2 to 4 s each on 4 vCPUs, summing to 25 s.", "Its runs, timed or not, include those on the perfect crystal, and any on an element, but not those behind its hull of competing phases."]}}